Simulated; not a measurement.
{"formula": "TiGe2O6", "space_group": "C2/c", "property": "point defect", "of": {"defect": "Ge vacancy"}, "method": {"name": "r²SCAN supercell at one k-point, searched from several starting structures in PBEsol, corrected for its size, and set against HSE06's band edges", "program": "VASP 6.6.1, with our DFT code for the band edges and the permittivity, and pydefect 0.10.1 for the correction", "known_error": "This sort of defect wasn't checked systematically, but donors' levels deeper than 0.1 eV were 0.4 eV from measured ones on average, and anion vacancies' 0.6 eV; formation energies were 0.5 eV off for Schottky and Frenkel pairs, nearly all in halides, and a like calculation of neutral oxygen vacancies was 0.8 eV off."}, "notes": ["Charges from +2 to −4 were calculated, in a supercell of 72 atoms whose images lie 10.0 Å apart. There, at one mean-value k-point, away from Γ, VASP relaxed 56 defect structures with PBEsol, and then, with r²SCAN, the best at each charge that the defect held. A relaxation stops, often at its first step in the second functional, once it is predicted to gain under 4 meV more in the first or 8 meV in the second, and that gain is counted. One that runs out of steps may have up to 50 meV left. The size correction (after Kumagai and Oba) uses a static permittivity of 9.3 to 13.0 by axis.", "Only the nearest neighbours are listed, so longer bonds may be left out.", "The remaining notes are on the crystal's structure and ground state.", "In a wide-gap oxide of Ti, V, Nb, Ta, Mo or W, the gap in r²SCAN is typically 0 to 15% below the measured edge of absorption, by our tests."], "caution": "Some of these results are doubtful; see the notes after them.", "structure": {"cell": {"a": 9.968, "b": 8.89, "c": 5.554, "beta": 109.84}, "sites": [["Ti", "4e", 0, 0.1019, 0.25], ["Ge", "8f", 0.2049, 0.4139, 0.2571], ["O", "8f", 0.1075, 0.0681, 0.6252], ["O", "8f", 0.1346, 0.4768, 0.9442], ["O", "8f", 0.1418, 0.23, 0.2448]], "relaxed_in": "r²SCAN", "starting_structure": "a calculated one from the Alexandria database"}, "values": {"stable_charges": null, "transition_levels": null, "formation_energy_with_fermi_level_at_valence_band_top_eV": null, "formation_energy_with_fermi_level_in_mid_gap_eV": null}, "ground_state": {"method": "r²SCAN", "program": "our DFT code", "energy_above_hull_meV_per_atom": 51, "magnetic_order": "none"}, "notes_on_the_results": {"notes": ["The band edges are HSE06's, by our DFT code, 5.1 eV apart. Aligned by the mean electrostatic potential, HSE06's valence-band top lies 0.80 eV below r²SCAN's, and its conduction-band bottom 0.53 eV above r²SCAN's, whose gap is 3.80 eV with the supercell's settings. Unless it is said below, a deep level stays put while those edges move, so its depth changes by that edge's shift.", "The defect's levels aren't settled, since at a charge of +2 the whole cell rearranged. Started from the same rearrangement, the perfect supercell gains nothing that matters in PBEsol, so the rearrangement is the defect's own, and reaches too far for this cell.", "The study goes on without counting those runs of the defect, so none of the numbers below is settled. As the Fermi level rises through the gap, the defect's charge goes from +2 to +1, then −1, then −2, then −4. (+2/+1) lies 0.64 eV above the valence-band top and 4.48 eV below the conduction-band bottom. (+1/−1) lies 2.27 eV above the valence-band top and 2.85 eV below the conduction-band bottom. It takes more than one electron at once (negative U), and there the charge 0 lies 0.23 eV higher. (−1/−2) lies 3.20 eV above the valence-band top and 1.93 eV below the conduction-band bottom. (−2/−4) lies 4.14 eV above the valence-band top and 0.98 eV below the conduction-band bottom. It takes more than one electron at once (negative U), and there the charge −3 lies 0.30 eV higher.", "At a charge of −4, one O atom nearby moves 1.1 Å, and then has 1 Ge at 1.69 Å, while 2 other O atoms move 0.7 to 0.9 Å. At a charge of −2, one O atom nearby moves 2.4 Å, into the empty site, and then has 1 O at 1.45 Å. At a charge of −1, with one unpaired electron and 89% of the atoms' spin on two O, one O atom nearby moves 2.0 Å, into the empty site, and then has 1 O at 1.32 Å. At a charge of +1, with one unpaired electron and 83% of the atoms' spin on two O, one O atom nearby moves 3.0 Å, into the empty site, and then has 2 O at 1.29 to 1.44 Å. At a charge of +2, one O atom nearby moves 3.3 Å, into the empty site, and then has 1 O at 1.32 Å, and 4 atoms have between them formed 2 O–O bonds of 1.32 to 1.40 Å.", "Formation energy, not settled: 5.07 eV with the Fermi level in mid-gap (2.44 eV at the valence-band top and −1.39 eV at the conduction-band bottom), under the conditions of growth that favour the defect most, with a chemical potential, counted from the element at 0 K, of −3.25 eV for Ge, in equilibrium with O₂ gas at 1000 K and 1 bar and solid GeO₂ from the Materials Project. Under the conditions that favour it least, it costs 3.25 eV more. Where the energy is below zero, the defect would form until it had moved the Fermi level. These energies put the crystal 51 meV per atom above its competing phases of other formulas, so it is taken as level with them, which narrows the chemical potentials' range or fixes them.", "At a charge of +1 the defect can capture an electron from the conduction-band bottom, which frees 2.63 eV. Its luminescence isn't settled, since its levels aren't, so these numbers are only for information. The atoms then move, by 5.5 amu^½ Å in mass-weighted distance, and give 1.53 eV to phonons, so the emission peaks at 1.09 eV. Of that relaxation, 0.32 eV is the correction for the cell's size, mostly for the ions' polarisation beyond it. The motion and its forces are only those within the cell. By the forces that set off that motion, the phonons' mean energy is 76 meV, and so the Huang–Rhys factor is 20. That makes the band 0.81 eV wide at half its height in the cold, and 0.85 eV at 300 K. The two states' parabolas cross 0.19 eV up, which is the classical barrier to capture without light. Any error in HSE06's gap passes into these energies. This capture is at the level (+1/0), 2.50 eV above the valence-band top and 2.63 eV below the conduction-band bottom. That isn't among the levels above, since the state at a charge of 0 misses being stable by 0.23 eV where it comes nearest. In that state, one O atom nearby moves 3.2 Å, into the empty site, and then has 2 O at 1.40 to 1.50 Å.", "At a charge of +2, 0 and −2 at least one starting structure didn't settle, or rearranged the whole cell, and is left out. At a charge of −2 or above, the vacancy's holes can bond the anions around it in many ways. So further starting structures brought those anions together, or moved one towards the empty site. The most promising new structures, if any, were also relaxed in r²SCAN, and count where it finds them clearly lower. A still lower one isn't ruled out.", "These further numbers aren't settled. Another state at a charge of +2 isn't counted, since the whole cell rearranged. If it is counted, then by r²SCAN's own states, at +2, +1, 0, −1, −2, −3 and −4, (+2/+1) lies 1.55 eV above the valence-band top."]}, "run_times": {"this_property": ["Our DFT code, r²SCAN single point (18 atoms, 36 k-points): 8 s on 4 vCPUs (AMD EPYC).", "Our DFT code, HSE06 single point with band energies (18 atoms, 30 k-points, bands at 3 k-points): 69 s on 16 vCPUs (AMD EPYC).", "Our DFT code, r²SCAN single point with band energies (18 atoms, 90 k-points, bands at 4 k-points): 14 s on 4 vCPUs (AMD EPYC).", "Our DFT code, r²SCAN DFPT Γ-point phonons, permittivity and Born charges with their ground state (18 atoms, 36 k-points, further k-points of its own for the field's response): 34 s on 16 vCPUs (AMD EPYC).", "pydefect, finite-size charge corrections, 51 runs: 2 to 4 s each on 4 vCPUs, summing to 2.1 min.", "Its runs, timed or not, include those on the perfect crystal, and any on an element, but not those behind its hull of competing phases."]}}